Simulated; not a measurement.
{"formula": "Rb2ZnI4", "space_group": "P2_1/m", "property": "lattice thermal conductivity", "of": {"temperature_K": 300}, "method": {"name": "harmonic phonons by finite displacements in r²SCAN+rVV10", "program": "Our DFT code for the forces and phonopy 4.13 for the interpolation, with our own scripts for the force constants and sums", "known_error": "In our tests of r²SCAN, 11 of 136 crystals with a measured structure had an imaginary mode, and in 7 crystals whose lowest mode was at 20i to 73i cm⁻¹, VASP's lay within 9 cm⁻¹ of it."}, "notes": ["Wavevectors q are in the reciprocal axes of the conventional cell.", "The values leave out spin–orbit coupling.", "The remaining notes are on the crystal's structure and ground state.", "The gap of a halide in r²SCAN+rVV10 is typically 25 to 35% too narrow, by our tests.", "With spin–orbit coupling a gap in r²SCAN+rVV10 is usually too narrow, so it needn't be nearer the real one than the gap without."], "values": {"conductivity_W_per_m_K": null}, "structure": {"cell": {"a": 7.567, "b": 8.058, "c": 10.287, "beta": 109.81}, "sites": [["Rb", "2e", 0.1942, 0.25, 0.0376], ["Rb", "2e", 0.2967, 0.25, 0.5869], ["Zn", "2e", 0.8037, 0.25, 0.2163], ["I", "2e", 0.5798, 0.25, 0.3596], ["I", "2e", 0.6308, 0.25, 0.9472], ["I", "4f", 0.0256, 0.5066, 0.2799]], "relaxed_in": "r²SCAN+rVV10", "starting_structure": "a calculated one from the Materials Project"}, "ground_state": {"method": "r²SCAN+rVV10", "program": "our DFT code", "energy_above_hull_meV_per_atom": 0, "magnetic_order": "none"}, "notes_on_the_results": {"notes": ["No conductivity was calculated, since the Boltzmann equation needs every phonon to be real.", "There are imaginary modes at 3 of the 9 wavevectors that were calculated. The lowest calculated mode is 7i cm⁻¹ at q = (1/3, 0, −1/3). It has 90% of its kinetic energy on I, and moves the atoms mostly along b. I moves furthest. So the crystal would probably distort at 0 K, unless zero-point motion prevents it. Heat can make such a structure stable, which harmonic phonons can't show."]}, "run_times": {"this_property": ["Our DFT code, r²SCAN+rVV10 single point, 2 runs (14 atoms): 28 s (3×3×3 k-mesh) and 37 s (32 k-points) on 4 vCPUs (AMD EPYC).", "Our DFT code, r²SCAN+rVV10 single point, 135 runs: from 12 s (14 atoms, 32 k-points) to 58 s (42 atoms, 9 k-points) on 16 vCPUs, summing to 69 min.", "Our DFT code, r²SCAN DFPT permittivity and Born charges with their ground state (14 atoms, 3×3×3 k-mesh, further k-points of its own for the field's response): 69 s on 16 vCPUs (AMD EPYC).", "phonopy, phonon spectrum and thermal properties from given force constants (14 atoms): 3 s on 4 vCPUs (AMD EPYC).", "phonopy, phonon density of states from given force constants (14 atoms): 2 s on 4 vCPUs (AMD EPYC).", "Together these used 19 vCPU-hours."]}}